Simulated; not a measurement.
{"formula": "CuCrHfS4", "space_group": "Imma", "property": "band gap", "method": {"name": "HSE06, without phonons or spin–orbit coupling, but for the values that name the coupling", "program": "dft", "known_error": "In our tests on 44 magnetic insulators of 3d metals, HSE06 missed the measured gap, mostly an edge of absorption, by 0.7 eV on average, and was usually too wide."}, "notes": ["Whether the gap is direct is judged in the zone of the magnetic cell, which is twice as large as the crystal's primitive cell and folds its bands.", "HSE06 can open a false gap in a magnetic chalcogenide, pnictide or intermetallic compound of V, Cr, Fe, Co or Ni that is really a metal, or make a real gap far too wide: in one of our tests three times the measured one.", "That is with the moments along c, and is only an estimate, since a magnet's band edges may be other states in the two methods.", "The remaining notes are on the crystal's structure and ground state.", "r²SCAN can choose the wrong magnetic order, or give one to a crystal that really has none."], "structure": {"cell": {"a": 7.211, "b": 7.183, "c": 10.086}, "sites": [["Cu", "4e", 0, 0.25, 0.6201], ["Cr", "4a", 0, 0, 0], ["Hf", "4c", 0.25, 0.25, 0.25], ["S", "8h", 0, 0.0028, 0.2425], ["S", "8i", 0.2301, 0.25, 0.9995]], "relaxed_in": "r²SCAN", "starting_structure": "a calculated one from the Materials Project"}, "values": {"band_gap_eV": 1.11, "gap_type": "direct", "least_direct_gap_eV": 1.11, "band_gap_with_spin_orbit_eV": 1.11}, "ground_state": {"method": "r²SCAN", "program": "dft", "energy_above_hull_meV_per_atom": 0, "band_gap_eV": 0.48, "band_gap_with_spin_orbit_eV": 0.47, "magnetic_order": "antiferromagnetic"}, "notes_on_the_results": {"notes": ["Spin–orbit coupling doesn't change the gap in r²SCAN on this structure, and so is taken not to change HSE06's."]}, "run_times": {"this_property": ["HSE06 single point with band energies (28 atoms, 18 k-points, bands at 2 k-points, spin-polarised): 81 s on 32 vCPUs (AMD EPYC)."]}}